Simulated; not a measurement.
{"formula": "KCa4(BO3)3", "space_group": "Ama2", "property": "point defect", "of": {"defect": "O vacancy", "site": ["O", "4b", 0.25, 0.0342, 0.586]}, "method": {"name": "DD-RSH-CAM supercell at one k-point, with the atoms held where r²SCAN left them after a search in PBEsol, and corrected for its size", "program": "VASP 6.6.1, with our DFT code for the band gap and the permittivities, and pydefect 0.10.1 for the correction", "known_error": "Seven anion vacancies' levels were 0.2 eV from measured ones on average."}, "notes": ["The remaining notes are on the crystal's structure and ground state.", "The gap in r²SCAN is typically 20 to 30% too narrow, by our tests."], "caution": "Some of these results are doubtful; see the notes after them.", "structure": {"cell": {"a": 10.602, "b": 11.477, "c": 6.508}, "sites": [["K", "4b", 0.25, 0.0812, 0.0005], ["Ca", "4a", 0, 0, 0.469], ["Ca", "4b", 0.25, 0.3468, 0.2413], ["Ca", "8c", 0.0288, 0.2866, 0.6102], ["B", "4a", 0, 0, 0.8963], ["B", "4b", 0.25, 0.1211, 0.4438], ["B", "4b", 0.25, 0.3267, 0.8184], ["O", "4a", 0, 0, 0.1063], ["O", "4b", 0.25, 0.0342, 0.586], ["O", "4b", 0.25, 0.3523, 0.6134], ["O", "8c", 0.0264, 0.3983, 0.2909], ["O", "8c", 0.1376, 0.1657, 0.3636], ["O", "8c", 0.1379, 0.3087, 0.924]], "relaxed_in": "r²SCAN", "starting_structure": "a measured one from the Crystallography Open Database"}, "values": {"host_band_gap_eV": 8.54, "stable_charges": [2, 0, -1, -2], "transition_levels": [{"charges": "+2/0", "above_valence_band_eV": 5.43, "below_conduction_band_eV": 3.11}, {"charges": "0/-1", "above_valence_band_eV": 7.59, "below_conduction_band_eV": 0.95}, {"charges": "-1/-2", "above_valence_band_eV": 7.87, "below_conduction_band_eV": 0.67}]}, "ground_state": {"method": "r²SCAN", "program": "our DFT code", "energy_above_hull_meV_per_atom": 0, "magnetic_order": "none"}, "notes_on_the_results": {"notes": ["Charges from +2 to −2 were calculated, in a supercell of 102 atoms whose images lie 10.6 Å apart. There, at one mean-value k-point, away from Γ, VASP relaxed eleven defect structures with PBEsol, and then, with r²SCAN, the best at each charge that the defect held. A relaxation stops, often at its first step in the second functional, once it is predicted to gain under 4 meV more in the first or 8 meV in the second, and that gain is counted. One that runs out of steps may have up to 50 meV left. The size correction (after Kumagai and Oba) uses a static permittivity of 9 to 25 by axis. Of three sites it is on the one that is lowest at a charge of +2, by 0.40 and 1.67 eV in PBEsol. Its other charges were started only there, and on another site its levels may differ. Of the six sites that O has, only three were calculated.", "VASP then ran DD-RSH-CAM on five of the defect's structures and on the perfect cell, with the atoms held. Those are the states that were stable in r²SCAN or might become so, and the hybrid hasn't tested any other charge. The valence-band top is the perfect cell's highest level, moved by r²SCAN's step from its k-point to the true top, and the gap of 8.5 eV is DD-RSH-CAM's by our DFT code. DD-RSH-CAM's share of exact exchange falls from 100% at short range to 33% at long range, which is the inverse of the crystal's electronic permittivity, and is half way between at 0.3 Å.", "As the Fermi level rises through the gap, the defect's charge goes from +2 to 0, then −1, then −2. (+2/0) lies 5.43 eV above the valence-band top and 3.11 eV below the conduction-band bottom. It takes more than one electron at once (negative U), and there the charge +1 lies 0.23 eV higher. (0/−1) lies 7.59 eV above the valence-band top and 0.95 eV below the conduction-band bottom. (−1/−2) lies 7.87 eV above the valence-band top and 0.67 eV below the conduction-band bottom.", "Counting from the valence-band top, the study from r²SCAN's energies, in HSE06's gap of 6.5 eV, has (+2/0) at 3.70 eV; (0/−1) at 5.83 eV; (−1/−2) at 6.08 eV. That puts (+2/0) 2.78 eV, (0/−1) 0.66 eV and (−1/−2) 0.40 eV below HSE06's conduction-band bottom.", "At a charge of +2, its nearest B (at first 1.36 Å away) moves about 0.55 Å outwards. At a charge of 0, its nearest B (at first 1.36 Å away) moves about 0.1 Å inwards. At a charge of −1, with one unpaired electron, its nearest B (at first 1.36 Å away) moves about 0.1 Å inwards. At a charge of −2, its nearest B (at first 1.36 Å away) moves about 0.1 Å inwards.", "At a charge of 0, DD-RSH-CAM leaves a force of 0.9 eV/Å, net of any in the perfect cell, on an atom, so that state might gain up to some tenths of an eV by relaxing.", "In the study in r²SCAN, the last electron at a charge of −1 and −2 is bound hardly more deeply, if at all, than one that traps itself in the perfect crystal, which gains 0.70 eV with its self-interaction avoided. So it may belong or pass to the host, and those charges may not be stable. In our tests on nine oxides of Zn, Cd or main-group metals, DD-RSH-CAM's gap was always wider than the measured one, by 0.7 eV on average. So this gap may be too wide, and levels may lie nearer one edge or both than is given."]}, "run_times": {"this_property": ["Our DFT code, r²SCAN DFPT permittivity and Born charges with their ground state (34 atoms, 24 k-points, further k-points of its own for the field's response): 37 s on 16 vCPUs (Intel Xeon).", "Our DFT code, RPA@r²SCAN dielectric matrix at one q-point with its ground state (34 atoms, 3 k-points, 1,652 empty bands, 150 eV screening cutoff): 72 s on 16 vCPUs (AMD EPYC).", "Our DFT code, DD-RSH-CAM single point (34 atoms, 18 k-points): 71 s on 16 vCPUs (AMD EPYC).", "Our DFT code, DD-RSH-CAM's screened stand-in single point with band energies (34 atoms, 18 k-points, bands at 3 k-points): 3.4 min on 16 vCPUs (AMD EPYC).", "Our DFT code, r²SCAN single point (34 atoms, 24 k-points): 20 s on 4 vCPUs (AMD EPYC).", "Our DFT code, HSE06 single point with band energies (34 atoms, 18 k-points, bands at 3 k-points): 2.5 min on 16 vCPUs (AMD EPYC).", "Our DFT code, r²SCAN single point with band energies (34 atoms, 75 k-points, bands at 4 k-points): 12 s on 16 vCPUs (AMD EPYC).", "Our DFT code, r²SCAN DFPT Γ-point phonons, permittivity and Born charges with their ground state (34 atoms, 24 k-points, further k-points of its own for the field's response): 1.7 min on 16 vCPUs (AMD EPYC).", "pydefect, finite-size charge corrections, 18 runs: 2 to 6 s each on 4 vCPUs (AMD EPYC), summing to 52 s.", "Its runs, timed or not, include those on the perfect crystal, and the semilocal search for the defect's structures."]}}